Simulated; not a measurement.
{"series": "Loss of F from TaFₙ(OH)₅₋ₙ as a radical, in the gas", "what_changes": "the number of F ligands, n", "about": "These values are gathered from the members' own records, and the series may have further members that aren't given here. A pair of members is compared in the methods that have both. The methods disagree on it if two put it in opposite orders, each by more than any stated margin, and it's otherwise too close to tell if one is within that margin. Signs are counted likewise. A percentage is null where the mean size is within the margin. Agreement between methods doesn't show that they're right.", "quantities": [{"quantity": "the reaction's enthalpy at 298 K, in kJ/mol", "methods_and_checks": ["Single points, in Gaussian bases, on PBE0-D3(BJ) structures, with shared vibrational and spin–orbit terms. CCSD(T) is in a triple-zeta basis, with MP2's correction to quadruple zeta. A member may never have been made. The check that follows covers only the members that are marked as within it. On 30 measured transition metals' bond enthalpies (nearly all to F, Cl or methyl, and none of them to Zr or Hf), ωB97M-V is off by a mean of 18 kJ/mol (4.8%), and passes the marks that were set beforehand."], "members": [{"member": "TaF(OH)4", "note": "It's within the check.", "ωB97M-V": 596.4, "PBE0-D3(BJ)": 585.0, "r²SCAN-D4": 604.4, "ωB97M(2)": 599.8, "CCSD(T)": 606.5}, {"member": "TaF2(OH)3", "note": "It's within the check.", "ωB97M-V": 590.2, "PBE0-D3(BJ)": 578.5, "r²SCAN-D4": 597.9, "ωB97M(2)": 593.2, "CCSD(T)": 599.0}, {"member": "TaF3(OH)2", "note": "It's within the check.", "ωB97M-V": 582.9, "PBE0-D3(BJ)": 572.0, "r²SCAN-D4": 591.4, "ωB97M(2)": 586.0, "CCSD(T)": 592.3}, {"member": "TaF4(OH)", "note": "It's within the check.", "ωB97M-V": 577.2, "PBE0-D3(BJ)": 567.6, "r²SCAN-D4": 587.3, "ωB97M(2)": 580.1, "CCSD(T)": 587.0}, {"member": "TaF5", "note": "It's within the check.", "ωB97M-V": 573.6, "PBE0-D3(BJ)": 565.1, "r²SCAN-D4": 585.2, "ωB97M(2)": 576.5, "CCSD(T)": 584.2}], "agreement": {"margin": 4.0, "all methods": {"on_each_member's_sign": {"agree": 5, "disagree": 0}, "on_each_pair's_order": {"agree": 9, "disagree": 0, "too_close_to_tell": 1}}, "PBE0-D3(BJ) against ωB97M-V": {"on_each_member's_sign": {"agree": 5, "disagree": 0}, "on_each_pair's_order": {"agree": 9, "disagree": 0, "too_close_to_tell": 1}, "mean_difference": -10.4, "mean_absolute_difference_as_percent_of_the_mean_size": 1.8, "mean_absolute_difference_in_changes_between_members_as_percent_of_their_mean_size": 14.0}, "r²SCAN-D4 against ωB97M-V": {"on_each_member's_sign": {"agree": 5, "disagree": 0}, "on_each_pair's_order": {"agree": 9, "disagree": 0, "too_close_to_tell": 1}, "mean_difference": 9.18, "mean_absolute_difference_as_percent_of_the_mean_size": 1.6, "mean_absolute_difference_in_changes_between_members_as_percent_of_their_mean_size": 16.9}, "ωB97M(2) against ωB97M-V": {"on_each_member's_sign": {"agree": 5, "disagree": 0}, "on_each_pair's_order": {"agree": 9, "disagree": 0, "too_close_to_tell": 1}, "mean_difference": 3.06, "mean_absolute_difference_as_percent_of_the_mean_size": 0.5, "mean_absolute_difference_in_changes_between_members_as_percent_of_their_mean_size": 2.0}, "CCSD(T) against ωB97M-V": {"on_each_member's_sign": {"agree": 5, "disagree": 0}, "on_each_pair's_order": {"agree": 9, "disagree": 0, "too_close_to_tell": 1}, "mean_difference": 9.74, "mean_absolute_difference_as_percent_of_the_mean_size": 1.7, "mean_absolute_difference_in_changes_between_members_as_percent_of_their_mean_size": 7.3}}}, {"quantity": "the length of the bond that breaks, in Å", "methods_and_checks": ["Relaxed in PBE0-D3(BJ), in the DFT code. On 33 measured gas-phase bond lengths, PBE0-D3(BJ) is off by a mean of 0.009 Å (0.5%), and passes the marks that were set beforehand."], "members": [{"member": "TaF(OH)4", "PBE0-D3(BJ)": 1.933}, {"member": "TaF2(OH)3", "PBE0-D3(BJ)": 1.918}, {"member": "TaF3(OH)2", "PBE0-D3(BJ)": 1.885}, {"member": "TaF4(OH)", "PBE0-D3(BJ)": 1.885}, {"member": "TaF5", "PBE0-D3(BJ)": 1.873}]}]}